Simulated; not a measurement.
{"formula": "C5H9GdN2O8", "space_group": "C222_1", "property": "orbital make-up of the electronic states", "method": {"name": "r²SCAN+rVV10, with Löwdin's projections of the states", "program": "our DFT code", "known_error": "In our tests on 61 crystals, our DFT code and VASP agreed within 0.05 eV on a centre and 1 point on a share nine times in ten, but another choice of orbitals often changes a share by 10 to 60% of itself, and typically moves a centre by 0.1 eV, or by 0.3 for an early metal's d and 0.7 for a metal's p."}, "notes": ["Our DFT code projects the states on free atoms' orbitals, made orthogonal by Löwdin's method, and our own script averages over energy, so counts and shares are approximate.", "A shell's centre is the mean energy of the middle 80% of its filled states, over all its element's atoms, and its marks are the means around their 10% and 90% points. Its count includes its share of the bonds, so a formally empty shell has one too.", "What a shell has below the lowest energy that is counted, as in the 2s bands of N, O and F, is left out, so its count can be short.", "r²SCAN puts Gd's filled 4f states about 3 eV too high, and its empty ones too low.", "Energies are from the valence-band top, and states are counted down to −12 eV. A shell may have gaps between its marks, so its centre is a mean and needn't be a level. Weight in a distant band can pull a mark far out, and the centre too.", "The shares of the highest filled and the lowest empty state are means over any states that are degenerate with them. Those within 0.3 eV can differ, since a flatter band nearby can outweigh that state.", "The rest of the states lies in shells that aren't named, such as most elements' outer s, or in no orbital, as between the atoms. Most metals' empty p shells aren't projected on, so their neighbours' counts and shares take in part of that weight.", "The d shell of Gd is wide enough to take in part of the neighbours' states, so its weight in the filled states can be too high.", "These states are calculated without spin–orbit coupling, which would split Gd 4f.", "The remaining notes are on the crystal's structure and ground state.", "The gap in r²SCAN+rVV10 is typically 20 to 30% too narrow, by our tests.", "r²SCAN+rVV10 can choose the wrong magnetic order, or give one to a crystal that really has none."], "caution": "The crystal's structure or ground state is in some doubt; see the notes after the results.", "structure": {"cell": {"a": 6.665, "b": 18.621, "c": 8.437}, "sites": [["N", "8c", 0.1391, 0.0605, 0.1672], ["H", "4a", 0.7402, 0, 0], ["H", "4b", 0, 0.1516, 0.25], ["H", "4b", 0, 0.8151, 0.25], ["H", "8c", 0.1572, 0.0061, 0.1726], ["H", "8c", 0.1863, 0.2114, 0.4556], ["H", "8c", 0.2352, 0.0909, 0.1013], ["Gd", "4b", 0, 0.3569, 0.25], ["C", "4a", 0.5745, 0, 0], ["C", "4b", 0, 0.0931, 0.25], ["C", "4b", 0, 0.8743, 0.25], ["C", "8c", 0.2264, 0.2574, 0.5321], ["O", "8c", 0.0155, 0.4498, 0.4317], ["O", "8c", 0.1637, 0.0942, 0.7249], ["O", "8c", 0.1764, 0.3188, 0.4859], ["O", "8c", 0.1808, 0.2551, 0.1585]], "relaxed_in": "r²SCAN+rVV10", "starting_structure": "a measured one from the Crystallography Open Database"}, "values": {"filled_shells": {"N 2p": {"electrons_per_atom": 4.1, "centre_eV": -5.23, "lower_mark_eV": -9.6, "upper_mark_eV": -0.6}, "H 1s": {"electrons_per_atom": 0.7, "centre_eV": -5.9, "lower_mark_eV": -9.5, "upper_mark_eV": -0.4}, "Gd 5d": {"electrons_per_atom": 1.2, "centre_eV": -3.81, "lower_mark_eV": -7.1, "upper_mark_eV": -0.6}, "Gd 4f": {"electrons_per_atom": 7.1, "centre_eV": -1.93, "lower_mark_eV": -2.0, "upper_mark_eV": -1.6}, "C 2p": {"electrons_per_atom": 2.0, "centre_eV": -5.51, "lower_mark_eV": -8.5, "upper_mark_eV": -3.8}, "O 2p": {"electrons_per_atom": 4.7, "centre_eV": -2.55, "lower_mark_eV": -6.5, "upper_mark_eV": -0.3}}, "shares_within_0.3_eV_of_the_valence_band_top_percent": {"O 2p": 84, "H 1s": 9, "Gd 4f": 2, "C 2p": 2, "N 2p": 1, "Gd 5d": 1, "the rest": 3}, "shares_within_0.3_eV_of_the_conduction_band_bottom_percent": {"Gd 4f": 67, "C 2p": 17, "N 2p": 7, "O 2p": 4, "Gd 5d": 2, "the rest": 3}, "shares_of_the_highest_filled_state_percent": {"O 2p": 84, "H 1s": 8, "N 2p": 3, "C 2p": 1, "Gd 4f": 1, "the rest": 3}, "shares_of_the_lowest_empty_state_percent": {"C 2p": 34, "Gd 4f": 30, "O 2p": 15, "Gd 5d": 12, "N 2p": 3, "H 1s": 1, "the rest": 6}}, "ground_state": {"method": "r²SCAN+rVV10", "program": "our DFT code", "energy_above_hull_meV_per_atom": 129, "magnetic_order": "antiferromagnetic", "kind_of_order_is_decided_in_this_method": false}, "notes_on_the_results": {"notes": ["The remaining notes are on the crystal's structure and ground state.", "The magnetic order is undecided, since the lowest states are too close to rank with confidence.", "The gap depends on the order: in r²SCAN+rVV10 and on the same k-points, another state, with a net moment of 7.0 μB per formula unit, has a gap that is 0.06 eV narrower."]}, "run_times": {"this_property": ["Our DFT code, r²SCAN+rVV10 single point with density of states (50 atoms, 48 k-points, 567-point k-mesh for the density of states, spin-polarised): 11 min on 16 vCPUs (AMD EPYC)."]}}